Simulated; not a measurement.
{"formula": "Al6Ge5", "space_group": "R-3c", "property": "spin–orbit splittings at the band edges", "method": {"name": "r²SCAN with spin–orbit coupling", "program": "dft", "known_error": "In our tests on 11 semiconductors with no atom heavier than tellurium, r²SCAN's split-off energies were typically 5% under the measured ones (in Carrier and Wei, arXiv:cond-mat/0403409), while its gaps are usually too narrow, and its spin splittings have had only one test against measurement (Sakano et al., arXiv:1205.3005)."}, "notes": ["The bands, and so the gap, were made self-consistent with spin–orbit coupling, with no atom moved.", "The crystal has an inversion, which with time reversal keeps every level twofold, so no band's spins are split.", "Coordinates of k are in the reciprocal axes of the conventional cell."], "structure": {"cell": {"a": 11.455, "c": 11.666}, "sites": [["Al", "36f", 0.0763, 0.2389, 0.4091], ["Ge", "12c", 0, 0, 0.1436], ["Ge", "18e", 0.35, 0, 0.25]], "relaxed_in": "r²SCAN", "starting_structure": "a calculated one from the Materials Project"}, "values": {"r²SCAN_gap_without_the_coupling_eV": 0.68, "r²SCAN_gap_with_the_coupling_eV": 0.63, "valence_top_at": "near k = (0, 0, 0.16)", "conduction_bottom_at": "near k = (0.33, 0.36, 0.18)", "valence_split_off_energy_eV": 0.14, "valence_spin_splitting_meV": 0, "valence_spin_splitting_coefficient_α_eV_Å": 0, "conduction_spin_splitting_meV": 0, "conduction_spin_splitting_coefficient_α_eV_Å": 0}, "ground_state": {"method": "r²SCAN", "program": "dft", "energy_above_hull_meV_per_atom": 47, "magnetic_order": "none"}, "notes_on_the_results": {"notes": ["Without the coupling, the valence edge at Γ has three levels within 272 meV. With it, the second pair of levels there lies 84 meV lower than the first, and the third 336 meV lower. That fits one threefold level which the crystal field has split, with a split-off energy of 142 meV, though the levels' orbitals weren't examined.", "Without the coupling, the conduction edge isn't a threefold level that lies clear of the other bands, so it gets no split-off energy.", "The remaining notes are on the crystal's structure and ground state.", "At its size, the gap in r²SCAN is typically 20 to 40% too narrow, by our tests, and can be under half the real one."]}, "run_times": {"this_property": ["r²SCAN+SOC single point with band energies (22 atoms, 54 k-points, with a search for the band edges): 9.0 min on 16 vCPUs (AMD EPYC)."]}}